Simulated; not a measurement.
{"step": "Si2H6* → SiH3SiH2* + H*", "face": "NiSi(111)", "about": "Part of a network of reactions for the thermal atomic layer deposition of NiSi on itself. The slab was cut from the crystal at rev-vdW-DF2's lattice (a = 5.156, b = 3.364, c = 5.600 Å), and is 8.2 Å thick, with its lowest 57% of atoms held and Ni and Si outermost. In rev-vdW-DF2 it had the lowest surface energy, by only 1 to 3%, of 39 endings of 9 low-index faces that aren't polar, each in its smallest cell, at chemical potentials midway between those of the film's equilibria with its two neighbouring solids. In rev-vdW-DF2's tests of this slab with Cl, CO and an adatom, a finer k-mesh than the energies' moved an energy of adsorption by up to 0.01 eV (0.8%), a wider cell (where the site was the same) by 0.009 eV (0.7%), and more held layers by 0.03 eV (2.3%), where the percentages are of those energies' mean size.", "method": "Plane-wave PAW DFT in our DFT code. rev-vdW-DF2 made the structures and vibrations, from starts that learned potentials proposed, and r²SCAN+rVV10, optB88-vdW and RPBE are single points on those structures. optB88-vdW is close kin to rev-vdW-DF2, so their agreement shows little, and RPBE has no dispersion, so it binds large fragments too weakly. A star marks what is adsorbed. Each fragment is alone in its cell on a clean face, where a film that grows is crowded and rough. Energies are electronic, with no zero-point energy unless they say so. The slab is Ni42Si48, with its lowest 51 atoms held, in a cell of 1.16 nm² by 27.5 Å, with a dipole correction. Its k-mesh is 2×2 shifted for structures and 3×3 shifted for energies, which are extrapolated from a Gaussian smearing of 0.2 eV. Each energy had a search for lower electronic states. rev-vdW-DF2's also tested for a magnet, and the other methods have spin only where it found one. Wavenumbers are with the slab held still, so by the reduced mass the stretch of a bond to one of its atoms is too low, by up to about half where that atom is much the lighter. Reactants and products are each at their lowest found, and apart, from runs that aren't among those timed here. For a metal complex that any cycle doses, a whole silane, H2, O2, O3 and N2O, that is only among the forms in which it lands from the gas. Free molecules and solids were relaxed in rev-vdW-DF2 too, in cells and meshes of their own, and each method has one cutoff for them and the slab. Atoms count as bonded within 1.22 times the sum of their covalent radii plus 0.1 Å, and hollows of different stacking aren't told apart.", "search": "The learned potential PET-MAD began 18 scans and 40 guesses with the bonds half made, and refined the lowest, which it also tried at 24 other places. Another learned potential climbed from 32 copies of the lowest tops. DFT tried 3 of the lowest paths, and a lower one may exist. Moves between sites and conformers are taken to be faster than the step. One calculator jumped between all these structures, which is the likely cause of any warning on its trajectory's energy.", "known_errors": ["Against 15 barriers of small molecules on Ru, Rh, Ir and NiAl, derived from measurements (three are those of functionals that match molecular beams, one of them RPBE), the mean absolute error was 0.41 eV (46% of the mean size) in rev-vdW-DF2, 0.50 (55%) in r²SCAN+rVV10, 0.35 (39%) in optB88-vdW and 0.16 (18%) in RPBE. On average rev-vdW-DF2 put the 7 from the gas 0.56 eV (77%) too low, the 5 splittings on the surface 0.29 eV (31%) too low and the 3 recombinations 0.28 eV (22%) too high. In rev-vdW-DF2, 29 differences between them of over 0.2 eV (0.87 on average) were 58% off, and 86% had the right sign. So rev-vdW-DF2 missed our pass mark (0.2 eV and 25%, with differences under 50% off and 85% right in sign). RPBE met it. Trends between faces are barely tested. No measured case had a halogen, a precursor or a large ligand, or was on Mo or a silicide.", "A random 162 steps were searched again on PET-MAD alone, about three times as hard and from another seed. In rev-vdW-DF2 its top was over 0.1 eV lower (about 14% of a typical barrier) in 24, and that much higher in 11. Only 10 of the lower ones were converged saddles that lead to the products, and those were at most 0.5 eV lower.", "As a test of the program alone, VASP made r²SCAN+rVV10 single points on the same structures for 1099 steps of smaller fragments without spin. Its barriers differed from our DFT code's by a mean 0.004 eV (0.6% of their mean size), and by at most 0.03."], "outcome": "In DFT a rough band between a minimum of the reactants and one of the products showed no saddle above both, so the top is the highest minimum on it.", "top_above_the_reactants_eV": {"rev-vdW-DF2": -0.01, "r²SCAN+rVV10": -0.08, "optB88-vdW": -0.05, "RPBE": -0.1, "range": "0.09 eV, of values near zero (0.07 eV without RPBE)"}, "top_above_the_free_molecule_eV": {"rev-vdW-DF2": -0.46, "r²SCAN+rVV10": -0.67, "optB88-vdW": -0.36, "RPBE": 0.28, "range": "0.95 eV, 215% of their mean size (0.31 eV without RPBE)", "signs": "differ, but only by RPBE's"}, "reaction_energy_eV": {"rev-vdW-DF2": -1.25, "r²SCAN+rVV10": -1.34, "optB88-vdW": -1.45, "RPBE": -1.41, "range": "0.20 eV, 15% of their mean size (0.20 eV without RPBE)", "signs": "agree"}, "rates": {"about": "By transition-state theory, at kT/h over the highest in free energy of the top and the two sides, with no tunnelling, diffusion or count of equivalent paths. Where two fragments meet, a constant is per site, and is to be multiplied by both coverages. The adsorbate's atoms vibrate harmonically on a rigid slab, with imaginary modes and those under 50 cm⁻¹ raised to that, which understates the entropy of what is loosely bound.", "°C": [200, 300, 400], "forward": "In every method its free energy only falls, so it's at the theory's ceiling of kT/h, about 1e13 per s.", "backward": {"rev-vdW-DF2_zero_point_change_to_the_top_eV": -0.04, "rev-vdW-DF2_prefactor_over_the_top_at_300_°C_per_s": "2.6e+12", "log10_rate_constant_per_s": {"rev-vdW-DF2": [-1.0, 1.4, 3.0], "r²SCAN+rVV10": [-1.9, 0.6, 2.4], "optB88-vdW": [-3.0, -0.3, 1.6], "RPBE": [-2.6, 0.0, 1.9], "range": [2.0, 1.7, 1.4], "range_without_RPBE": [2.0, 1.7, 1.4]}}, "from_the_gas": {"about": "Of an ideal gas that is trapped at every collision, and then either leaves or takes this step, on 15 sites a nm².", "collisions_per_site_and_s_at_10_Pa": [10000.0, 9300.0, 8600.0], "log10_chance_per_collision": {"rev-vdW-DF2": [-0.1, -0.2, -0.5], "r²SCAN+rVV10": [0.0, 0.0, -0.1], "optB88-vdW": [-0.8, -1.2, -1.4], "RPBE": [-8.0, -7.1, -6.5], "range": [8.0, 7.1, 6.4], "range_without_RPBE": [0.8, 1.2, 1.3]}}}, "in_rev-vdW-DF2": {"apart": {"Si2H6*": "Si to 2 Ni and 1 Si; H to 1 Ni (×2)", "H*": "H to 1 Si", "SiH3SiH2*": "Si to 1 Si"}, "along_the_path": {"before": {"eV_against_the_top_on_the_structures_mesh": 0.0, "parting_Si5–H6_Å": 1.71, "bonded": "Si to 1 Ni and 1 Si; H to 1 Ni; H to 1 Si"}, "top": {"eV_against_the_top_on_the_structures_mesh": 0.0, "parting_Si5–H6_Å": 1.71, "bonded": "Si to 1 Ni and 1 Si; H to 1 Ni; H to 1 Si"}, "after": {"eV_against_the_top_on_the_structures_mesh": -0.35, "parting_Si5–H6_Å": 2.9, "bonded": "Si to 1 Ni and 1 Si; H to 1 Ni and 1 Si; H to 1 Si"}}, "at_the_top": {"bonds_to_the_slab_Å": {"Si5–Ni(s)": [2.26], "Si5–Si(s)": [2.54], "H6–Ni(s)": [1.62], "H7–Si(s)": [1.65]}, "own_bonds_Å": {"Si1–H2": 1.49, "Si1–H3": 1.49, "Si1–H4": 1.5, "Si1–Si5": 2.35, "Si5–H6": 1.71, "Si5–H7": 1.79, "Si5–H8": 1.5}, "bader_charge_e": -0.28, "bader_charges_e": {"Si1": 2.1, "H2": -0.64, "H3": -0.64, "H4": -0.64, "Si5": 1.25, "H6": -0.42, "H7": -0.67, "H8": -0.63}, "work_function_eV": {"clean": 4.92, "with_it": 4.51}, "d_band_centre_of_the_bonded_atoms_when_clean_eV": -2.02, "largest_move_of_a_slab_atom_Å": 0.25, "wavenumbers_cm-1": "58 63 117 142 175 246 380 415 446 487 513 607 699 836 882 892 909 996 1404 1425 2113 2133 2150 2167", "structure_Å": "Si1 0.00 0.00 3.25; H2 -0.20 -1.42 2.83; H3 -1.25 0.78 3.03; H4 0.36 0.05 4.71; Si5 1.79 0.87 2.00; H6 2.84 -0.37 1.49; H7 0.99 2.37 1.43; H8 2.75 1.71 2.78; Ni(s) 2.40 0.04 -0.01; Si(s) 1.64 2.31 -0.08"}}, "notes": ["In RPBE the reactant lies above the free molecule at this structure, so that method's rates here mean little.", "In r²SCAN+rVV10, optB88-vdW, RPBE the top lies below the reactants or the products, so the barrier is only the rise to the higher of those."], "run_times": ["a search for a fragment's poses with the learned potential PET-MAD (98 atoms): 560 s on 16 vCPUs (AMD EPYC).", "a search for a step's saddles with the learned potential PET-MAD (98 atoms): 1,017 s on 16 vCPUs (AMD EPYC).", "rev-vdW-DF2 search for a saddle and its ends in our DFT code, with the learned potential PET-MAD choosing the steps (98 atoms): 2,163 s on 16 vCPUs (AMD EPYC).", "rev-vdW-DF2 relaxation of a slab in our DFT code (90 atoms): 40 s on 16 vCPUs (AMD EPYC).", "rev-vdW-DF2 single point on a slab in our DFT code, with a search for lower electronic states, 3 runs (90 to 98 atoms): 25 to 378 s each on 16 vCPUs (AMD EPYC).", "r²SCAN+rVV10 single point on a slab in our DFT code, with a search for lower electronic states, 2 runs (90 to 98 atoms): 171 to 274 s each on 16 vCPUs (AMD EPYC).", "optB88-vdW single point on a slab in our DFT code, with a search for lower electronic states, 2 runs (90 to 98 atoms): 38 to 93 s each on 16 vCPUs (AMD EPYC).", "RPBE single point on a slab in our DFT code, with a search for lower electronic states, 2 runs (90 to 98 atoms): 40 to 55 s each on 16 vCPUs (AMD EPYC).", "searches for saddles and their ends with a learned potential, and not DFT (98 atoms): 32 s on one shared H100.", "rev-vdW-DF2 force constants of an adsorbate by finite differences in our DFT code, 2 runs (98 atoms): 368 to 377 s each on 16 vCPUs (AMD EPYC)."]}